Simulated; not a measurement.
{"formula": "Rb2NaAlAs2", "space_group": "Ibam", "property": "refractive index and optical absorption", "method": {"name": "r²SCAN+rVV10 by independent particles, moved to HSE06's gap, without excitons, local fields, phonons or spin–orbit coupling", "program": "dft", "known_error": "In our tests on 54 crystals with direct gaps over 1.2 eV, it missed the refractive index measured below the gap by 3% on average, while Abbe numbers were about a quarter too high, and absorption near the edge was often only half the measured."}, "notes": ["The onsets share the error of HSE06's gap. In our tests on 150 semiconductors to which it gave 1 to 4 eV, HSE06 missed the measured gap by 0.3 eV on average, and was up to about 1 eV too narrow in ionic ones.", "The remaining notes are on the crystal's structure and ground state.", "The gap in r²SCAN+rVV10 is typically 20 to 30% too narrow, by our tests."], "caution": "Some of these results are doubtful; see the notes after them.", "values": {"refractive_index_at_long_wavelengths": 2.51, "electronic_permittivity": 6.28, "refractive_index_at_589_nm": 2.92, "refractive_index_at_589_nm_by_polarisation": {"along a": 2.91, "along b": 2.82, "along c": 3.02}, "birefringence_at_long_wavelengths": 0.101, "birefringence_at_589_nm": 0.202, "abbe_number": null, "onset_of_direct_absorption_at_1_per_μm_eV": 2.12, "onset_above_band_gap_eV": 0.29, "onset_of_direct_absorption_at_10_per_μm_eV": 2.71, "direct_absorption_at_589_nm_per_μm": 0.8, "efficiency_of_an_ideal_solar_cell_0.5_μm_thick_by_direct_absorption_percent": 16.7}, "structure": {"cell": {"a": 6.785, "b": 15.429, "c": 6.514}, "sites": [["Rb", "8j", 0.2303, 0.1751, 0], ["Na", "4a", 0, 0, 0.25], ["Al", "4b", 0.5, 0, 0.25], ["As", "8j", 0.2012, 0.4104, 0]], "relaxed_in": "r²SCAN+rVV10", "starting_structure": "a calculated one, made by putting other elements into a structure from the Materials Project or the Crystallography Open Database and relaxing it with the learned potential PET-OMat"}, "ground_state": {"method": "r²SCAN+rVV10", "program": "dft", "energy_above_hull_meV_per_atom": 0, "magnetic_order": "none"}, "notes_on_the_results": {"notes": ["Every transition is moved up by 0.26 eV, which makes the least direct gap 2.06 eV, as in HSE06. The band gap in HSE06 is 1.83 eV, and without phonons nothing is absorbed between the two.", "The transition across r²SCAN+rVV10's least direct gap, at Γ, is allowed: its Kane energy 2|p|²/m is 5.73 eV, as a mean over polarisations (8.4 along a, 0.00 along b and 8.8 along c). That is summed over the 2 transitions within about 0.03 eV of the lowest.", "Some polarisation reaches 1 per μm at 2.08 eV, and at 2.34 eV all of them do, a spread of 0.26 eV. By axis, it is first reached at 2.08 eV along a, 2.34 eV along b and 2.11 eV along c.", "Up to 9 eV, the mean ε₂, smoothed by 0.1 eV, has peaks of 7.2 at 3.5 eV and 11 at 4.4 eV.", "Light of 589 nm lies above the direct gap, so the index there is the real part of a complex one, which we haven't tested and which can change fast with the wavelength. The mean index rises by 0.3491 from 656 to 486 nm, for an Abbe number of 5.5, which doesn't count, since the crystal absorbs at or near those wavelengths.", "Sunlight (AM1.5G) offers 18.7 mA/cm² above the band gap of 1.83 eV, of which a film 500 nm thick on a mirror, with no reflection at its front, absorbs 11.9 by direct transitions. With only the radiative loss of a perfect absorber with that gap, a film's efficiency would be 16.7%."]}, "run_times": {"this_property": ["HSE06 single point with band energies (12 atoms, 32 k-points, bands at 6 k-points): 15 s on 16 vCPUs (AMD EPYC).", "r²SCAN+rVV10 single point with independent-particle optics (12 atoms, 48 k-points, 121 bands, k·p interpolation between the k-points): 79 s on 4 vCPUs (Intel Xeon).", "r²SCAN+rVV10 single point with independent-particle optics (12 atoms, 48 k-points, 1 k-point for the optics, 23 empty bands): 38 s on 4 vCPUs (Intel Xeon).", "Together these used 12 vCPU-minutes."]}}